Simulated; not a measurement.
{"formula": "AuAsTe", "space_group": "Pca2_1", "property": "spin–orbit splittings at the band edges", "method": {"name": "r²SCAN with spin–orbit coupling", "program": "dft", "known_error": "In our tests on 11 semiconductors with no atom heavier than tellurium, r²SCAN's split-off energies were typically 5% under the measured ones (in Carrier and Wei, arXiv:cond-mat/0403409), while its gaps are usually too narrow, and its spin splittings have had only one test against measurement (Sakano et al., arXiv:1205.3005)."}, "notes": ["The bands, and so the gap, were made self-consistent with spin–orbit coupling, with no atom moved.", "Coordinates of k are in the reciprocal axes of the conventional cell.", "The remaining notes are on the crystal's structure and ground state.", "Without spin–orbit coupling, a narrow gap in r²SCAN+rVV10 of a compound of Sb, Te, Hg or Tl can be too wide as well as too narrow."], "values": {"r²SCAN_gap_without_the_coupling_eV": 0.49, "r²SCAN_gap_with_the_coupling_eV": 0.51, "valence_top_at": "near k = (0, 0.32, 0)", "conduction_bottom_at": "near k = (0, 0.43, 0.34)", "valence_spin_splitting_meV": 3, "conduction_spin_splitting_meV": 13}, "structure": {"cell": {"a": 8.308, "b": 6.221, "c": 6.029}, "sites": [["Au", "4a", 0.0042, 0.2318, 0], ["As", "4a", 0.103, 0.1261, 0.3799], ["Te", "4a", 0.1007, 0.636, 0.0986]], "relaxed_in": "r²SCAN+rVV10", "starting_structure": "a calculated one from the Alexandria database"}, "ground_state": {"method": "r²SCAN+rVV10", "program": "dft", "energy_above_hull_meV_per_atom": 33, "magnetic_order": "none"}, "notes_on_the_results": {"notes": ["Without the coupling, neither edge is a threefold level that lies clear of the other bands, so no split-off energy is given.", "Spins at the valence edge: the band's two branches lie 3.3 meV apart. The edge lies 0.179 Å⁻¹ from the zone-boundary point k = (0, 0.5, 0), where time reversal makes them meet, and 316 meV higher than the band there. That is more than the splitting, so the edge has been moved by something else, and no linear coefficient describes it. Close to that point the band's branches part by 2αk, with α of 0.76 eV Å along [0 1 0] and next to nothing across it, which doesn't count as the edge's.", "Spins at the conduction edge: the band's two branches lie 13 meV apart. The edge lies 0.179 Å⁻¹ from the zone-boundary point k = (0, 0.5, 0.5), where time reversal makes them meet, and 356 meV lower than the band there. That is more than the splitting, so the edge has been moved by something else, and no linear coefficient describes it."]}, "run_times": {"this_property": ["r²SCAN single point, 2 runs (12 atoms): 16 s (36 k-points) and 33 s (108 k-points) on 4 vCPUs (AMD EPYC).", "r²SCAN single point with band energies (12 atoms, 72 k-points, bands at 109 k-points): 27 s on 16 vCPUs (AMD EPYC).", "r²SCAN single point with band energies, 2 runs (12 atoms, 72 k-points): 42 s (bands at 47 k-points) and 49 s (bands at 30 k-points) on 4 vCPUs (AMD EPYC).", "r²SCAN+SOC single point with band energies (12 atoms, 72 k-points, with a search for the band edges over many further k-points): 1.8 min on 16 vCPUs (AMD EPYC).", "Together these used 45 vCPU-minutes."]}}